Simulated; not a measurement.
{"formula": "Rb2TeI6", "space_group": "Fm-3m", "property": "relaxed structure and ground state", "method": {"name": "r²SCAN", "program": "dft", "spin_orbit_shift_from": {"band gap": "r²SCAN+SOC", "formation energy": "r²SCAN+SOC"}, "in_general": "The crystal is relaxed with density functional theory in a plane-wave PAW code, using r²SCAN, a meta-GGA functional, with spin. DFT starts from a learned potential's guess (PET-MAD or PET-OMat) where that lies near the starting structure, and from the starting structure too where the guess goes far. A few collinear magnetic orders are tried wherever a moment survives, and the relaxation keeps the starting symmetry unless such an order lowers it. All this is at 0 K, for perfectly ordered crystals, without zero-point energy, spin–orbit coupling, a Hubbard U or long-range dispersion forces."}, "structure": {"cell": {"a": 11.776}, "sites": [["Rb", "8c", 0.25, 0.25, 0.25], ["Te", "4a", 0, 0, 0], ["I", "24e", 0.2504, 0, 0]], "relaxed_in": "r²SCAN", "starting_structure": "a calculated one from the Materials Cloud three-dimensional crystals database, as copied in the data set Massive Atomic Diversity", "before_relaxation": {"space_group": "Fm-3m", "cell": {"a": 11.494}, "sites": [["Rb", "8c", 0.25, 0.25, 0.25], ["Te", "4a", 0, 0, 0], ["I", "24e", 0.2546, 0, 0]]}}, "values": {"volume_Å3_per_atom": 45.36, "density_g_per_cm3": 4.31, "formation_energy_eV_per_atom": -0.885, "cohesive_energy_eV_per_atom": 2.14, "band_gap_eV": 1.53, "least_direct_gap_eV": 1.86, "formation_energy_with_spin_orbit_eV_per_atom": -0.872, "band_gap_with_spin_orbit_eV": 1.31, "magnetic_order": "none"}, "notes_on_the_results": {"notes": ["Relaxed Rb₂TeI₆: space group Fm-3m, 9 atoms in the primitive cell, 45.36 Å³ per atom, 4.31 g/cm³", "Neighbours: Rb has 12 I at 4.16 Å [RbI₁₂ cuboctahedron]. Te has 6 I at 2.95 Å [TeI₆ octahedron]. I has 1 Te at 2.95 Å and 4 Rb at 4.16 Å.", "Formation energy: −0.885 eV per atom, from bcc Rb (space group Im-3m), trigonal Te (space group P3_121) and solid I₂ (space group Cmce).", "Magnetism: no moments survive from a start with parallel spins.", "Band gap (r²SCAN): 1.53 eV, indirect, from Γ to L. The least direct gap is 1.86 eV, at L.", "Band gap in r²SCAN, with spin–orbit coupling: 1.31 eV, against 1.53 eV without it. With it the least direct gap is 1.57 eV.", "In r²SCAN the coupling raises the formation energy by 0.013 eV per atom, to −0.872."]}, "run_times": {"this_calculation": ["r²SCAN single point, 2 runs (9 atoms): 6 s (16 k-points) and 8 s (3×3×3 k-mesh, spin-polarised) on 4 vCPUs.", "r²SCAN relaxation, 2 runs (9 atoms): 10 s (3×3×3 k-mesh, 5 steps) and 10 s (5×5×5 k-mesh, 2 steps) on 4 vCPUs (AMD EPYC).", "r²SCAN single point with band energies, 2 runs (9 atoms, 3×3×3 k-mesh): 8 s (bands at 13 k-points) and 15 s (bands at 22 k-points) on 4 vCPUs.", "r²SCAN+SOC single point with band energies, 2 runs (9 atoms, 16 k-points): 6 s (with a search for the band edges over many further k-points) and 8 s (bands at 9 k-points) on 16 vCPUs (AMD EPYC).", "Together these used 7.5 vCPU-minutes."]}}